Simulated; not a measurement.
{"formula": "Sc6WTe2", "space_group": "P-62m", "property": "electric field gradients and quadrupole couplings", "method": {"name": "r²SCAN", "program": "dft", "known_error": "In our tests on 74 crystals, 83 quadrupole couplings of various elements lay typically 10% from the measured ones, and within 25% four times in five, though small ones can be far off."}, "notes": ["The gradients are for atoms at rest. Vzz is the tensor's principal value of largest size. A coupling is the size of eQVzz/h, for the isotope's tabulated quadrupole moment Q (Stone, IAEA, INDC(NDS)-0833, 2021). A site's number counts its element's sites in the structure's order.", "Spin–orbit coupling is left out, which can move the gradients at and beside W and Te. In our tests it moved some heavy elements' by next to nothing, and Bi's in Bi₂Se₃ by over half.", "We haven't compared a gradient at W with measurement, so the known error doesn't cover it."], "caution": "Some of these results are doubtful; see the notes after them.", "values": {"sites": {"Sc1": {"Vzz_1e21_V_per_m2": -4.37, "asymmetry": 0.22, "Vzz_axis": "at right angles to c (towards a neighbouring W)", "isotope": "45Sc", "quadrupole_coupling_size_MHz": 23.2, "highest_NQR_line_MHz": 4.96}, "Sc2": {"Vzz_1e21_V_per_m2": 1.17, "asymmetry": 0.83, "Vzz_axis": "at right angles to c", "isotope": "45Sc", "quadrupole_coupling_size_MHz": 6.25, "highest_NQR_line_MHz": 1.24}, "W": {"Vzz_1e21_V_per_m2": 17.7, "asymmetry": 0.0}, "Te": {"Vzz_1e21_V_per_m2": -2.51, "asymmetry": 0.0}}}, "structure": {"cell": {"a": 7.663, "c": 4.063}, "sites": [["Sc", "3f", 0.3877, 0, 0], ["Sc", "3g", 0.7655, 0, 0.5], ["W", "1a", 0, 0, 0], ["Te", "2d", "1/3", "2/3", 0.5]], "relaxed_in": "r²SCAN", "starting_structure": "a calculated one from the Alexandria database"}, "ground_state": {"method": "r²SCAN", "program": "dft", "energy_above_hull_meV_per_atom": 30, "magnetic_order": "none"}, "notes_on_the_results": {"notes": ["At W and Te, a coarser mesh of k-points may change the gradient by up to a quarter, or by 0.04 × 10²¹ V/m² where it is small.", "Where the asymmetry is near 1, Vzz's sign and axis say little."]}, "run_times": {"this_property": ["r²SCAN single point with electric field gradients (9 atoms, 2,420 k-points): 18 s on 16 vCPUs (AMD EPYC).", "r²SCAN single point with electric field gradients (9 atoms, 1,296 k-points): 50 s on 4 vCPUs (AMD EPYC).", "Together these used 8.1 vCPU-minutes."]}}